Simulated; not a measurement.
{"formula": "La3PdGa3", "space_group": "C2/m", "property": "relaxed structure and formation energy", "method": {"name": "r²SCAN", "program": "dft", "known_error": "On alloys and other crystals with few anions or none in our tests, it missed measured formation enthalpies by 0.05 eV per atom and volumes by 1.5% on average. Its competing phases and elements may have used any of our builds. Put on one zero, their energies agreed within 0.13 meV per atom in nine of ten, but about one magnetic run in fifty ended in another state."}, "notes": ["The hull is built from a list of measured and predicted phases of these elements, in the same method. Most of those were relaxed by a learned potential and then loosely by DFT, which in a few left the potential's cell as it was.", "In our tests the cohesive energies of 22 transition metals missed by 0.4 eV per atom on average, and a compound carries its elements' errors in proportion.", "The states at the Fermi level are averaged over about 0.1 eV.", "A label such as La1 counts that element's sites, in the structure's order.", "The formation energy is relative to double hcp La, fcc Pd (ferromagnetic in r²SCAN, unlike the real metal; the moments lower that metal by about 10 meV per Pd atom) and α-Ga.", "Our list of phases has no other structure of this formula, so none was compared."], "values": {"formation_energy_eV_per_atom": -0.749, "energy_above_hull_meV_per_atom": 41, "cohesive_energy_eV_per_atom": 4.24, "band_gap_eV": 0.0, "states_at_fermi_level_per_eV_per_atom": 0.69, "unenhanced_sommerfeld_coefficient_mJ_per_K2_per_mol_of_atoms": 1.64, "density_g_per_cm3": 6.72, "volume_Å3_per_atom": 25.87, "magnetic_order": "none", "dimensions_of_bonding": 3, "is_polar": false, "nearest_neighbours_Å": {"Ga–Ga": 2.46, "Pd–Ga": 2.62, "La–Ga": 3.12, "La–Pd": 3.17}, "neighbours": {"La1": "6 Ga at 3.12 to 3.27 Å, 2 Pd at 3.17 Å and 6 La at 3.80 to 4.12 Å", "La2": "7 Ga (4 at 3.24, 2 at 3.25 and 1 at 3.27 Å) and 6 La (2 at 3.86, 2 at 3.89 and 2 at 4.04 Å)", "La3": "4 Pd (2 at 3.23 and 2 at 3.31 Å), 7 Ga (3 at 3.24, 2 at 3.35 and 2 at 3.44 Å) and 1 La at 3.80 Å", "Pd": "3 Ga (2 at 2.62 and 1 at 2.71 Å) and 6 La (2 at 3.17, 2 at 3.23 and 2 at 3.31 Å)", "Ga1": "1 Ga at 2.46 Å, 2 Pd at 2.62 Å and 6 La (1 at 3.12, 3 at 3.24 and 2 at 3.44 Å)", "Ga2": "1 Ga at 2.64 Å, 1 Pd at 2.71 Å (Ga–Ga–Pd 108°) and 7 La at 3.24 to 3.35 Å", "Ga3": "2 Ga at 2.62 and 2.64 Å (111° apart) and 7 La (2 at 3.24, 2 at 3.25 and 3 at 3.27 Å)"}, "lowest_mixture_of_other_formulas": [{"formula": "La2Ga3", "space_group": "Cmcm", "share_of_atoms": 0.714, "formation_energy_eV_per_atom": -0.768, "structure_is_from": "Alexandria"}, {"formula": "LaPd", "space_group": "Cmcm", "share_of_atoms": 0.286, "formation_energy_eV_per_atom": -0.844, "structure_is_from": "the Materials Project"}], "energy_above_that_mixture_meV_per_atom": 41}, "structure": {"cell": {"a": 11.187, "b": 4.521, "c": 15.242, "beta": 110.03}, "sites": [["La", "4i", 0.0274, 0, 0.2684], ["La", "4i", 0.1787, 0, 0.5735], ["La", "4i", 0.3181, 0, 0.8922], ["Pd", "4i", 0.3934, 0, 0.1219], ["Ga", "4i", 0.0646, 0, 0.9491], ["Ga", "4i", 0.3204, 0, 0.2738], ["Ga", "4i", 0.4722, 0, 0.5768]], "relaxed_in": "r²SCAN", "before_relaxation": {"source": "a calculated one from the Alexandria database", "space_group": "C2/m", "cell": {"a": 11.002, "b": 4.597, "c": 15.023, "beta": 109.9}, "sites": [["La", "4i", 0.011, 0, 0.2647], ["La", "4i", 0.1811, 0, 0.5694], ["La", "4i", 0.3377, 0, 0.8833], ["Pd", "4i", 0.3644, 0, 0.1099], ["Ga", "4i", 0.091, 0, 0.9599], ["Ga", "4i", 0.3065, 0, 0.2733], ["Ga", "4i", 0.4766, 0, 0.5798]]}}, "notes_on_the_results": {"notes": ["DFT reaches this structure both by itself and after a learned potential has taken the relaxation's first steps. No distortion of lower symmetry was looked for, except any that an order of spins or orbitals brings, so the crystal may be unstable against one.", "No lower state came from starting with parallel spins."]}, "run_times": {"relaxation_and_ground_state": ["The learned potential PET-MAD, first guess at the structure, which DFT may not use (14 atoms): 13 s on 4 vCPUs (AMD EPYC).", "r²SCAN single point, 2 runs (14 atoms, 36 k-points, spin-polarised): 71 to 85 s each on 4 vCPUs (AMD EPYC).", "r²SCAN single point, 4 runs (14 atoms): from 9 s (120 k-points, light settings) to 23 s (120 k-points, spin-polarised, light settings) on 16 vCPUs (AMD EPYC), summing to 62 s.", "r²SCAN relaxation, 3 runs (14 atoms): from 19 s (54 k-points, 7 steps) to 53 s (120 k-points, 14 steps) on 16 vCPUs (AMD EPYC), summing to 1.8 min.", "r²SCAN single point with band energies (14 atoms, 144 k-points, bands at 215 k-points): 41 s on 16 vCPUs (AMD EPYC).", "Together these used 67 vCPU-minutes."]}}